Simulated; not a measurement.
{"formula": "SrPd11Si", "space_group": "C2/m", "property": "optical response and colour of a metal", "method": {"name": "r²SCAN", "program": "dft", "known_error": "In our tests on 21 metals, its reflectance near 633 nm missed the measured one by 4 percentage points in the median, but by 19 to 28 in copper, TiN and AuAl₂, and in an earlier test by 38 in VN."}, "notes": ["The spectrum is that of independent particles, without local fields or spin–orbit coupling. The free electrons' damping isn't calculated, but taken as 0.1 eV. The transitions between bands are smeared by 0.1 eV, and their lifetimes, which would smooth peaks and dips, are left out.", "A reflectance is a flat surface's at normal incidence, and the colour is that of its mirror reflection in daylight. They and ε are means over polarisations. The film is free-standing and has that mean ε, and the sunlight is AM1.5G. The sphere is far smaller than the wavelength, and a value for a range is a mean over photon energy.", "The lowest plasmon is taken as the first energy at which ε₁ rises through zero with an ε₂ under 2, or under 5 if that zero is sharp."], "structure": {"cell": {"a": 5.184, "b": 12.909, "c": 6.698, "beta": 107.45}, "sites": [["Sr", "2a", 0, 0, 0], ["Pd", "2c", 0, 0, 0.5], ["Pd", "4e", 0.25, 0.25, 0], ["Pd", "8j", 0.0844, 0.3913, 0.2448], ["Pd", "8j", 0.1356, 0.1802, 0.3486], ["Si", "2d", 0, 0.5, 0.5]], "relaxed_in": "r²SCAN", "starting_structure": "a calculated one from the Alexandria database"}, "values": {"unscreened_plasma_energy_of_free_electrons_eV": 3.18, "least_unscreened_plasma_energy_over_polarisations_eV": 2.61, "polarisation_of_plasmon_and_onset": "in the direction in which the crystal conducts best", "lowest_plasmon_eV": null, "interband_onset_eV": null, "reflectance_percent": {"450 nm": 55, "550 nm": 58, "633 nm": 59, "650 nm": 60}, "permittivity_at_633_nm": {"ε1": -5.3, "ε2": 20}, "interband_ε2": {"0.5 eV": 94, "0.75 eV": 58, "1 eV": 39, "1.25 eV": 31, "1.5 eV": 25, "2 eV": 19, "3 eV": 12, "5 eV": 4.8}, "plasmonic_quality_−ε1/ε2_at_633_nm": 0.27, "colour_CIELAB": {"L*": 81, "a*": 1, "b*": 3, "C*": 3}, "sunlight_absorbed_by_an_opaque_piece_percent": 37, "daylight_through_a_10_nm_film_percent": 25, "width_of_hyperbolic_range_eV": 0.0, "absorption_of_a_small_sphere_in_water_um2_per_um3": {"400 to 700 nm": 17, "700 to 1350 nm": 4.9}, "mean_interband_ε2_from_800_to_2500_nm": 45}, "ground_state": {"method": "r²SCAN", "program": "dft", "energy_above_hull_meV_per_atom": 32, "magnetic_order": "none"}, "notes_on_the_results": {"notes": ["The free electrons' plasma energy is 3.18 eV (3.5 at 30° from a, 3.4 at 48° from c and 2.6 along b). The plasmon is given for light polarised in the direction in which the crystal conducts best. That polarisation's ε₁ first rises through zero at 7.91 eV, but with an ε₂ of 2.2 that is too damped to count as a plasmon. With such a loss a zero counts only if its width is under a fifth of its energy, and this one's width is 3.16 eV. That polarisation has no plasmon up to 24 eV.", "For light polarised in the direction in which the crystal conducts best, the ε₂ of the transitions between bands is already over 1 at 0.3 eV, the lowest energy that is looked at, so no onset is given.", "At 633 nm, depending on the polarisation, the reflectance runs from 58 to 62%, a contrast of 4 points.", "The absorption of a small sphere of it in water has no strong, clear peak between 0.5 and 5 eV, but rises to 109 μm² per μm³ by 5 eV. The sphere's plasmon needs ε₁ near −3.5 and a small ε₂.", "From 6.85 eV to 7.90 eV, ε₁ is negative for one polarisation and positive for another. But to count as hyperbolic it has to be larger in size than ε₂ in both, and no such range is 0.05 eV wide. Within that stretch it comes nearest at 7.11 eV, where ε is −0.35 + 2.2i along b and 0.33 + 2.1i at 51° from a."]}, "run_times": {"this_property": ["r²SCAN single point with independent-particle optics (13 atoms, 324 k-points, 232 bands, k·p interpolation between the k-points): 3.1 min on 16 vCPUs (Intel Xeon)."]}}